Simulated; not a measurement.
{"formula": "Ba2H3At", "space_group": "P-3m1", "property": "refractive index and optical absorption", "method": {"name": "r²SCAN by independent particles, moved to HSE06's gap, without excitons, local fields, phonons or spin–orbit coupling", "program": "dft", "known_error": "In our tests on 54 crystals with direct gaps over 1.2 eV, it missed the refractive index measured below the gap by 3% on average, while Abbe numbers were about a quarter too high, and absorption near the edge was often only half the measured."}, "notes": ["If p, d or f levels of At form a band edge, spin–orbit coupling mixes them, which can shrink the spread between polarisations.", "The onsets rest on HSE06's gap, which is too narrow in such halides, and leave out excitons, which lower a real edge and so take back part of that error. In our tests on five, that gap lay from 1.5 eV under the measured edge of absorption to 0.3 above it.", "The remaining notes are on the crystal's structure and ground state.", "Nearly all the compounds of At from which the hull is built are copies of like elements' compounds, so a missing competing phase is likelier than usual.", "Spin–orbit coupling, left out unless a result names it, is strong in At. In our r²SCAN tests it raised four astatides' formation energies by 0.2 eV per At atom, lowered KAtF₄'s by as much, and narrowed the astatides' gaps by up to 0.9 eV.", "The gap in r²SCAN is typically 20 to 30% too narrow, by our tests."], "values": {"refractive_index_at_long_wavelengths": 2.1, "electronic_permittivity": 4.39, "refractive_index_at_589_nm": 2.2, "refractive_index_at_589_nm_by_polarisation": {"across c": 2.21, "along c": 2.18}, "birefringence_at_long_wavelengths": 0.013, "birefringence_at_589_nm": 0.032, "abbe_number": 14, "onset_of_direct_absorption_at_1_per_μm_eV": 3.38, "onset_above_band_gap_eV": 0.29, "onset_of_direct_absorption_at_10_per_μm_eV": 3.66, "direct_absorption_at_589_nm_per_μm": 0, "efficiency_of_an_ideal_solar_cell_0.5_μm_thick_by_direct_absorption_percent": 1.6}, "structure": {"cell": {"a": 4.533, "c": 8.275}, "sites": [["Ba", "2d", "1/3", "2/3", 0.1794], ["H", "1a", 0, 0, 0], ["H", "2d", "1/3", "2/3", 0.8592], ["At", "1b", 0, 0, 0.5]], "relaxed_in": "r²SCAN", "starting_structure": "a guess, made by putting other elements into another crystal's structure, with its cell estimated from like compounds, by learned potentials and a fit to DFT's volumes"}, "ground_state": {"method": "r²SCAN", "program": "dft", "energy_above_hull_meV_per_atom": 0, "magnetic_order": "none"}, "notes_on_the_results": {"notes": ["Every transition is moved up by 0.23 eV, which makes the least direct gap 3.38 eV, as in HSE06. The band gap in HSE06 is 3.09 eV, and without phonons nothing is absorbed between the two.", "The transition across r²SCAN's least direct gap, at A, is allowed: its Kane energy 2|p|²/m is 8.80 eV, as a mean over polarisations (13 across c and 1.4 along c). That is summed over the 3 transitions within about 0.03 eV of the lowest.", "Some polarisation reaches 1 per μm at 3.38 eV, and at 3.87 eV all of them do, a spread of 0.49 eV. By axis, it is first reached at 3.38 eV across c and 3.87 eV along c.", "Up to 10 eV, the mean ε₂, smoothed by 0.1 eV, has a peak of 8.6 at 5.5 eV.", "Sunlight (AM1.5G) offers 1.4 mA/cm² above the band gap of 3.09 eV, of which a film 500 nm thick on a mirror, with no reflection at its front, absorbs 0.6 by direct transitions. With only the radiative loss of a perfect absorber with that gap, a film's efficiency would be 1.6%."]}, "run_times": {"this_property": ["HSE06 single point with band energies (6 atoms, 75 k-points, bands at 7 k-points): 26 s on 16 vCPUs (Intel Xeon).", "r²SCAN single point with independent-particle optics, 2 runs (6 atoms, 144 k-points): 11 s (1 k-point for the optics, 23 empty bands) and 3.5 min (38 empty bands, k·p interpolation between the k-points) on 4 vCPUs (Intel Xeon).", "Together these used 21 vCPU-minutes."]}}